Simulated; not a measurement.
{"formula": "NaHoPd6O8", "space_group": "Pm-3", "property": "plasma frequency and Fermi velocity", "method": {"name": "r²SCAN", "program": "Our DFT code and BoltzTraP2 26.3.1", "known_error": "In our tests on 28 metals, its plasma frequencies missed the measured ones by 13% in the median and were mostly too high, most of all in the magnets Fe and FeSn, at 1.7 and 2.6 times the measured."}, "notes": ["BoltzTraP2 interpolated the bands from 425 irreducible k-points. The sums over the Fermi surface are at 300 K, without spin–orbit coupling. The plasma frequency is Drude's, unscreened. All electrons are taken to have one mean free path λ, which isn't calculated. Correlations that make electrons heavier are left out.", "The remaining notes are on the crystal's structure and ground state.", "Ho is calculated as trivalent, with its 4f electrons held in the core, so their moment and levels are left out. Its PAW file is pslibrary's, regenerated with an added f projector that was set by agreement with VASP."], "caution": "Some of these results are doubtful; see the notes after them.", "values": {"plasma_frequency_eV": 1.05, "rms_fermi_velocity_1e5_m_per_s": 1.81, "resistivity_times_mean_free_path_1e-16_ohm_m2": 90.1}, "structure": {"cell": {"a": 5.748}, "sites": [["Na", "1a", 0, 0, 0], ["Ho", "1b", 0.5, 0.5, 0.5], ["Pd", "6f", 0.2495, 0, 0.5], ["O", "8i", 0.2597, 0.2597, 0.2597]], "relaxed_in": "r²SCAN", "starting_structure": "a calculated one from the Materials Project"}, "ground_state": {"method": "r²SCAN", "program": "our DFT code", "energy_above_hull_meV_per_atom": 0, "magnetic_order_without_4f_moments": "none"}, "notes_on_the_results": {"notes": ["On their own k-mesh, these sums have 0.15 states per eV and atom at the Fermi level.", "In this method it has few carriers, whose number rests on a slight overlap of the bands, so these figures are only rough.", "The remaining notes are on the crystal's structure and ground state.", "The ground state's bands, in r²SCAN, touch or overlap only slightly, and that functional can close a real gap."]}, "run_times": {"this_property": ["Our DFT code, r²SCAN single point with band energies (16 atoms, 250 k-points, bands at 35 k-points): 15 s on 4 vCPUs (Intel Xeon).", "Our DFT code, r²SCAN single point with band energies, 6 runs (16 atoms, 250 k-points): from 8 s (bands at 69 k-points) to 31 s (bands at 425 k-points) on 16 vCPUs (Intel Xeon), summing to 2.0 min.", "BoltzTraP2, band interpolation and Boltzmann transport, 4 runs (16 atoms, 4 bands): from 2 s (35 irreducible k-points) to 4 s (425 irreducible k-points) on 4 vCPUs (Intel Xeon), summing to 10 s.", "Together these used 33 vCPU-minutes."]}}